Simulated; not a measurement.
{"formula": "SrLaAuSe3", "space_group": "Cmcm", "property": "band gap under pressure", "method": {"name": "r²SCAN+rVV10, from cells of slightly less and more volume with the shape and atoms relaxed, at 0 K", "program": "dft", "known_error": "In our tests of r²SCAN on nine mostly stiff crystals without moments, the gap's dE/d ln V was on average 1.0 eV from the measured one and its dE/dP 7 meV per GPa, though a soft crystal's error per GPa can be many times that."}, "notes": ["The slopes leave out spin–orbit coupling, which can change them.", "The remaining notes are on the crystal's structure and ground state.", "The gap in r²SCAN+rVV10 is typically 20 to 30% too narrow, by our tests."], "caution": "Some of these results are doubtful; see the notes after them.", "values": {"gap_slope_with_pressure_meV_per_GPa": 18.7, "gap_slope_with_log_volume_eV": -0.93, "least_direct_gap_slope_with_log_volume_eV": -0.93, "hydrostatic_bulk_modulus_GPa": 49.7}, "structure": {"cell": {"a": 4.232, "b": 13.794, "c": 11.022}, "sites": [["Sr", "4c", 0, 0.2445, 0.25], ["La", "4a", 0, 0, 0], ["Au", "4c", 0, 0.5301, 0.25], ["Se", "4c", 0, 0.9097, 0.25], ["Se", "8f", 0, 0.3521, 0.5657]], "relaxed_in": "r²SCAN+rVV10", "starting_structure": "a calculated one from the Alexandria database"}, "ground_state": {"method": "r²SCAN+rVV10", "program": "dft", "energy_above_hull_meV_per_atom": 69, "band_gap_eV": 1.6, "band_gap_with_spin_orbit_eV": 1.53, "magnetic_order": "none"}, "notes_on_the_results": {"notes": ["With 2% less and more volume (steps of 0.02 in ln V), and the shape and atoms relaxed, the pressure changes by +1.04 and −0.95 GPa, which is a bulk modulus of 49.7 GPa. Each 1% of volume changes a by 0.25%, b by 0.40% and c by 0.35%.", "The r²SCAN+rVV10 gap changes by +17 meV when squeezed and by −20 meV when stretched, so dE/d ln V is −0.93 eV and dE/dP is 18.7 meV per GPa.", "The gap stays direct, so the least direct gap has nearly the same slope.", "A slope of under 1 eV in the volume is within the method's error, so even its sign is unsure."]}, "run_times": {"this_property": ["r²SCAN+rVV10 relaxation in a fixed cell, 6 runs (12 atoms, 144 k-points): from 9 s (1 step) to 20 s (4 steps) on 16 vCPUs (AMD EPYC), summing to 93 s.", "r²SCAN+rVV10 single point with band energies, 3 runs (12 atoms): from 9 s (48 k-points, bands at 31 k-points) to 11 s (40 k-points, bands at 54 k-points) on 16 vCPUs (AMD EPYC), summing to 31 s.", "Together these used 33 vCPU-minutes."]}}